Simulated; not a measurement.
{"formula": "ZnTiO3", "space_group": "R-3", "property": "point defect", "of": {"defect": "Zn on Ti's site"}, "method": {"name": "DD-RSH-CAM supercell at one k-point, with the atoms relaxed from where r²SCAN left them after a search in PBEsol, and corrected for its size, with r²SCAN's changes of energy in a larger supercell of 190 atoms", "program": "VASP 6.6.1, with our DFT code for the band gap and the permittivities, and pydefect 0.10.1 for the correction", "known_error": "This sort of defect wasn't checked systematically, but donors' levels deeper than 0.1 eV were 0.4 eV from measured ones on average, and anion vacancies' 0.2 eV; those tests had no larger supercell and no relaxation in the hybrid."}, "notes": ["Charges from +4 to −2 were calculated, in a supercell of 80 atoms whose images lie 10.1 Å apart. There, at one mean-value k-point, away from Γ, VASP relaxed 49 defect structures with PBEsol, and then, with r²SCAN, the best at each charge that the defect held. A relaxation stops, often at its first step in the second functional, once it is predicted to gain under 4 meV more in the first or 8 meV in the second, and that gain is counted. One that runs out of steps may have up to 50 meV left. The size correction (after Kumagai and Oba) uses a static permittivity of 20 to 26 by axis.", "The remaining notes are on the crystal's structure and ground state.", "In a wide-gap oxide of Ti, V, Nb, Ta, Mo or W, the gap in r²SCAN is typically 0 to 15% below the measured edge of absorption, by our tests."], "caution": "Some of these results are doubtful; see the notes after them.", "structure": {"cell": {"a": 5.071, "c": 13.874}, "sites": [["Zn", "6c", 0, 0, 0.1395], ["Ti", "6c", 0, 0, 0.3542], ["O", "18f", 0.0163, 0.3702, 0.9209]], "relaxed_in": "r²SCAN", "starting_structure": "a calculated one from the Materials Project"}, "values": {"host_band_gap_eV": 6.06, "stable_charges": null, "transition_levels": [{"charges": "+2/+1", "above_valence_band_eV": null, "below_conduction_band_eV": null}, {"charges": "+1/-2", "above_valence_band_eV": null, "below_conduction_band_eV": null}]}, "ground_state": {"method": "r²SCAN", "program": "our DFT code", "energy_above_hull_meV_per_atom": 9, "magnetic_order": "none"}, "notes_on_the_results": {"notes": ["VASP then relaxed the perfect cell and eight of the defect's structures in DD-RSH-CAM, on the same lattice. The perfect cell's atoms moved by up to 0.02 Å, which gained 0.37 eV, and the defect's structures were given the same moves beforehand. The valence-band top is the perfect cell's highest level, moved by r²SCAN's step from its k-point to the true top. The gap of 6.06 eV is DD-RSH-CAM's by our DFT code on r²SCAN's structure, plus the 0.15 eV by which relaxing widened it at the cell's k-point. DD-RSH-CAM's share of exact exchange falls from 100% at short range to 19% at long range, which is the inverse of the crystal's electronic permittivity, and is half way between at 0.3 Å. Where a band edge is made of d levels whose shell isn't full, DD-RSH-CAM's gap can be far too wide: by 1 to 3 eV in the monoxides from MnO to NiO (Liu et al., 2020, J. Phys.: Condens. Matter 32, 015502). In our tests it is 0.7 eV too wide in TiO₂, whose shell is empty, and in LiCoO₂, whose cobalt has no moment, it is 6.5 eV where HSE06 gives 4.2.", "The study in r²SCAN has these doubts. At a charge of +1, but for the move of the valence-band top to HSE06's, holes are bound hardly more deeply than in the perfect crystal, if at all, and may lie on the host. So that charge isn't counted. Whether a charge more positive than 0 is stable isn't known, since that turns on an energy that this method can't give. The hybrid started only from its structures, so a level beside a charge of +1 isn't settled here either.", "A charge of +4 isn't counted, since its last carriers may belong to the host, and stay near the defect only in so small a cell. But it may be a real state of the defect.", "With r²SCAN, VASP also relaxed the states that are stable or nearly so in a larger supercell, of 190 atoms whose images lie 13.6 Å apart, and corrected them likewise. That changed their energies by +0.36 eV at +4, +0.24 eV at +3, +0.17 eV at +2, +0.04 eV at +1, +0.01 eV at 0, +0.02 eV at −1 and −0.08 eV at −2. DD-RSH-CAM wasn't run in that cell, and its energies at those charges are given the same changes. A still larger cell might move a level by up to as much again, either way.", "As the Fermi level rises through the gap, the defect's charge seems to go from +4 to +2, then +1, then −2. (+4/+2) isn't settled, and came out 1.26 eV above the valence-band top and 4.80 eV below the conduction-band bottom. It takes more than one electron at once, but there the charge +3 lies 0.01 eV higher, so near that a negative U isn't shown. (+2/+1) isn't settled, and came out 1.65 eV above the valence-band top and 4.41 eV below the conduction-band bottom. (+1/−2) isn't settled, and came out 1.78 eV above the valence-band top and 4.28 eV below the conduction-band bottom. It takes more than one electron at once, but there the charge 0 lies 0.10 eV higher and −1 lies 0.07 eV higher, so near that a negative U isn't shown.", "Counting from the valence-band top, the study from r²SCAN's energies, in HSE06's gap of 4.8 eV, has (+2/+1) at 0.60 eV; (+1/0) at 0.62 eV; (0/−1) at 1.18 eV; (−1/−2) at 1.30 eV. That puts (+2/+1) 4.17 eV, (+1/0) 4.15 eV, (0/−1) 3.59 eV and (−1/−2) 3.47 eV below HSE06's conduction-band bottom. Not all of that study's levels are settled.", "At a charge of −2, it has 6 O at 1.97 to 2.31 Å, where Ti had 6 O at 1.86 to 2.07 Å. At a charge of +1, with one unpaired electron and 87% of the atoms' spin on two O, it has 4 O at 1.87 to 2.09 Å, where Ti had 6 O at 1.86 to 2.07 Å (of which 2 O are now 2.37 to 2.46 Å away), and lies 0.4 Å off the site, and one O atom has moved 1.0 Å off its site, and two O have formed a bond of 1.32 Å. At a charge of +2, it has 4 O at 1.90 to 2.30 Å, where Ti had 6 O at 1.86 to 2.07 Å (of which 3 O are now 2.41 to 3.45 Å away), and lies 1.6 Å off the site, and one O atom has moved 1.6 Å towards the defect's site, and two O have formed a bond of 1.38 Å. At a charge of +4, it has 5 O at 1.93 to 2.24 Å, where Ti had 6 O at 1.86 to 2.07 Å (of which 4 O are now 2.51 to 3.61 Å away), and lies 1.7 Å off the site, and one O atom has moved 1.5 Å towards the defect's site, and two O have formed a bond of 1.39 Å.", "The defect's own relaxation in DD-RSH-CAM gained 2.46 eV at +4, 0.60 eV at +3, 0.14 eV at +2, 0.75 eV at +1, 0.67 eV at 0, 0.43 eV at −1 and 0.03 eV at −2.", "The following capture's numbers are only for information, and aren't settled, since one of its two states isn't counted as stable. At a charge of +1 the defect can capture an electron from the conduction-band bottom, which frees 4.18 eV. The atoms then move, by 9.0 amu^½ Å in mass-weighted distance, and give 3.48 eV to phonons, so the emission peaks at 0.70 eV. Of that relaxation, 0.29 eV is the correction for the cell's size, mostly for the ions' polarisation beyond it. The motion and its forces are only those within the cell. By the forces that set off that motion, the phonons' mean energy is 40 meV, and so the Huang–Rhys factor is 86. That makes the band 0.88 eV wide at half its height in the cold, and 1.09 eV at 300 K. The two states' parabolas cross 0.03 eV up, which is the classical barrier to capture without light. Any error in DD-RSH-CAM's gap passes into these energies. This capture is at the level (+1/0), 1.88 eV above the valence-band top and 4.18 eV below the conduction-band bottom. That isn't among the levels above, since the state at a charge of 0 misses being stable by 0.10 eV where it comes nearest. In that state, with two unpaired electrons and 79% of the atoms' spin on two O, it has 6 O at 1.97 to 2.27 Å, where Ti had 6 O at 1.86 to 2.07 Å.", "Each charge's spin was chosen at a k-point that splits degenerate levels, and in PBEsol unless another came close there, so a higher one may be the true one. This Zn has no valence electron left to give once the defect's charge is −2, so at +2 and +4 the further holes are on the host's atoms. Only the nearest neighbours are listed, so longer bonds may be left out.", "The remaining notes are on the crystal's structure and ground state.", "Only estimates put some other structures of this formula higher, so one may still be lower. They rest partly on a stored DFT result in our DFT code's r²SCAN, and partly on structures that a learned potential relaxed, and DFT didn't."]}, "run_times": {"this_property": ["Our DFT code, r²SCAN DFPT permittivity and Born charges with their ground state (10 atoms, 98 k-points, further k-points of its own for the field's response): 6 s on 16 vCPUs (AMD EPYC).", "Our DFT code, RPA@r²SCAN dielectric matrix at one q-point with its ground state (10 atoms, 9 k-points, 924 empty bands, 150 eV screening cutoff): 10 s on 16 vCPUs (Intel Xeon).", "Our DFT code, DD-RSH-CAM single point (10 atoms, 4×4×4 k-mesh): 13 s on 16 vCPUs (Intel Xeon 6975P-C).", "Our DFT code, DD-RSH-CAM's screened stand-in single point with band energies (10 atoms, 4×4×4 k-mesh, bands at 4 k-points): 28 s on 16 vCPUs (Intel Xeon).", "Our DFT code, r²SCAN single point (10 atoms, 98 k-points): 4 s on 4 vCPUs (AMD EPYC 9R14).", "Our DFT code, HSE06 single point with band energies (10 atoms, 4×4×4 k-mesh, bands at 4 k-points): 33 s on 16 vCPUs (AMD EPYC).", "Our DFT code, r²SCAN single point with band energies (10 atoms, 6×6×6 k-mesh, bands at 4 k-points): 7 s on 4 vCPUs (AMD EPYC).", "Our DFT code, r²SCAN DFPT Γ-point phonons, permittivity and Born charges with their ground state (10 atoms, 98 k-points, further k-points of its own for the field's response): 13 s on 16 vCPUs (AMD EPYC).", "pydefect, finite-size charge corrections, 66 runs: 2 to 5 s each on 4 vCPUs, summing to 2.7 min.", "Its runs, timed or not, include those on the perfect crystal, and the semilocal search for the defect's structures."]}}